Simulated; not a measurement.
{"formula": "Sr3DyRhO6", "space_group": "R-3c", "property": "Bader charges", "method": {"name": "r²SCAN, with Bader's analysis of the density", "program": "our DFT code", "known_error": "In our tests on ten compounds of lanthanides with 4f in the core, our DFT code's charge on the lanthanide was 0.03 to 0.08 e higher than VASP's, and no other element's differed by more."}, "notes": ["A Bader charge is not an oxidation state: in a salt it's usually smaller, and in an alloy it also counts how the atoms share the space.", "Our own script averages the atoms' charges, and gives any maximum of the density on a bond between two like atoms of a non-metal or metalloid to those atoms.", "The remaining notes are on the crystal's structure and ground state.", "Dy is calculated as trivalent, with its 4f electrons held in the core, so their moment and levels are left out. Its PAW file is pslibrary's, regenerated with an added f projector that was set by agreement with VASP.", "The gap in r²SCAN is usually too narrow, but the 4f levels that are left out, above all Pr's and Tb's, can really lie inside a wide gap, and make the real one narrower still."], "structure": {"cell": {"a": 9.777, "c": 11.318}, "sites": [["Sr", "18e", 0.3695, 0, 0.25], ["Dy", "6a", 0, 0, 0.25], ["Rh", "6b", 0, 0, 0], ["O", "36f", 0.0224, 0.1789, 0.3876]], "relaxed_in": "r²SCAN", "starting_structure": "a calculated one from the Materials Project"}, "values": {"mean_charges_e": {"Sr": 1.58, "Dy": 2.04, "Rh": 1.18, "O": -1.33}, "mean_basin_volumes_Å3": {"Sr": 16.2, "Dy": 14.0, "Rh": 11.5, "O": 13.7}}, "ground_state": {"method": "r²SCAN", "program": "our DFT code", "energy_above_hull_meV_per_atom": 0, "magnetic_order_without_4f_moments": "none"}, "run_times": {"this_property": ["Our DFT code, r²SCAN single point with Bader charges (22 atoms, 128 k-points): 31 s on 4 vCPUs (AMD EPYC)."]}}